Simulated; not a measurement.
{"formula": "Ba3AcMn2O8", "space_group": "Amm2", "property": "relaxed structure and formation energy", "method": {"name": "r²SCAN+U (U = 1.7 eV on Mn)", "program": "dft", "known_error": "On oxides and halides with a U in our tests, it missed measured formation enthalpies by 0.03 eV per atom and volumes by 1% on average."}, "notes": ["A learned potential took the relaxation's first steps, and DFT finished it. No distortion of lower symmetry was looked for, except any that an order of spins or orbitals brings, so the crystal may be unstable against one.", "The values with spin–orbit coupling rest on a further run, with no atom moved and the spins started along c. All the others leave it out.", "The hull is built from a list of measured and predicted phases of these elements, in the same method. Most of those were relaxed by a learned potential and then loosely by DFT, which in a few left the potential's cell as it was.", "The energies of the metals with a U, and of O₂, F₂ and Cl₂, each have a shift that is fitted to measured formation enthalpies.", "The states at the Fermi level are averaged over about 0.1 eV.", "A label such as Ba1 counts that element's sites, in the structure's order.", "The formation energy is relative to bcc Ba, Mn's fitted energy, fcc Ac and O₂'s fitted energy.", "Our list of phases has no other structure of this formula, so none was compared.", "Actinium has no stable isotope, so this crystal is radioactive.", "r²SCAN+U can choose the wrong magnetic order, or give one to a crystal that really has none."], "caution": "Some of these results are doubtful; see the notes after them.", "values": {"formation_energy_eV_per_atom": -2.833, "energy_above_hull_meV_per_atom": 0, "band_gap_eV": 0.0, "states_at_fermi_level_per_eV_per_atom": 0.04, "unenhanced_sommerfeld_coefficient_mJ_per_K2_per_mol_of_atoms": 0.09, "density_g_per_cm3": 7.01, "volume_Å3_per_atom": 14.83, "magnetic_order": "ferromagnetic", "kind_of_order_is_decided_in_this_method": false, "net_moment_μB_per_formula_unit": 7.0, "formation_energy_with_spin_orbit_eV_per_atom": -2.832, "band_gap_with_spin_orbit_eV": 0.0, "states_at_fermi_level_with_spin_orbit_per_eV_per_atom": 0.04, "dimensions_of_bonding": 3, "is_polar": true, "nearest_neighbours_Å": {"Mn–O": 1.91, "Ac–O": 2.6, "Ba–O": 2.66}, "neighbours": {"Ba1, Ba2 and Ba3": "9 O at 2.66 to 2.84 Å", "Mn1 and Mn2": "6 O at 1.91 to 2.04 Å [MnO₆ octahedron]", "Ac": "9 O at 2.60 to 2.84 Å", "O1": "1 Mn at 1.91 Å and 5 Ba (1 at 2.69 and 4 at 2.83 Å)", "O2 and O3": "1 Mn at 1.96 to 1.99 Å, 3 Ba at 2.66 to 2.83 Å and 2 Ac at 2.83 to 2.84 Å", "O4": "1 Mn at 2.04 Å, 1 Ac at 2.66 Å and 4 Ba (2 at 2.83 and 2 at 2.84 Å)", "O5": "2 Mn at 1.99 and 2.01 Å (175° apart), 1 Ac at 2.60 Å and 3 Ba (2 at 2.75 and 1 at 2.77 Å)"}, "shortest_distances_of_other_pairs_Å": {"Mn–Ac": 3.34, "Ba–Mn": 3.35, "Ba–Ac": 3.66, "Ba–Ba": 3.7}, "lowest_mixture_of_other_formulas": [{"formula": "Ba4Mn3O10", "space_group": "Cmce", "share_of_atoms": 0.405, "formation_energy_eV_per_atom": -2.608, "structure_is_from": "the Materials Project"}, {"formula": "Ba4Mn2O7", "space_group": "Cmce", "share_of_atoms": 0.361, "formation_energy_eV_per_atom": -2.684, "structure_is_by_analogy": true}, {"formula": "Ac2O3", "space_group": "P-3m1", "share_of_atoms": 0.139, "formation_energy_eV_per_atom": -3.688, "structure_is_from": "the Materials Project"}, {"formula": "BaAc2Mn2O7", "space_group": "I4/mmm", "share_of_atoms": 0.095, "formation_energy_eV_per_atom": -2.997, "structure_is_by_analogy": true}], "energy_above_that_mixture_meV_per_atom": -11}, "structure": {"cell": {"a": 5.658, "b": 5.657, "c": 12.977}, "sites": [["Ba", "2a", 0, 0, 0], ["Ba", "2a", 0, 0, 0.2854], ["Ba", "2b", 0.5, 0, 0.4947], ["Mn", "2a", 0, 0, 0.6397], ["Mn", "2b", 0.5, 0, 0.1386], ["Ac", "2b", 0.5, 0, 0.7765], ["O", "2a", 0, 0, 0.4927], ["O", "2a", 0, 0, 0.7927], ["O", "2b", 0.5, 0, 0.2896], ["O", "2b", 0.5, 0, 0.9816], ["O", "8f", 0.2569, 0.2451, 0.6442]], "relaxed_in": "r²SCAN+U (U = 1.7 eV on Mn)", "before_relaxation": {"source": "a guess, made by putting other elements into another crystal's structure, and relaxing or resizing it with learned potentials", "space_group": "Amm2", "cell": {"a": 5.643, "b": 5.641, "c": 12.921}, "sites": [["Ba", "2a", 0, 0, 0], ["Ba", "2a", 0, 0, 0.2853], ["Ba", "2b", 0.5, 0, 0.4946], ["Mn", "2a", 0, 0, 0.6398], ["Mn", "2b", 0.5, 0, 0.1387], ["Ac", "2b", 0.5, 0, 0.7769], ["O", "2a", 0, 0, 0.4929], ["O", "2a", 0, 0, 0.7927], ["O", "2b", 0.5, 0, 0.2897], ["O", "2b", 0.5, 0, 0.9826], ["O", "8f", 0.2562, 0.2454, 0.6441]]}}, "notes_on_the_results": {"notes": ["Through its 9 O, Ba1 shares faces with 5 Ba and 4 Mn, edges with 2 Ba and 2 Ac, and corners with 4 Ba, 1 Mn and 4 Ac. Through its 9 O, Ba2 shares faces with 1 Ba, 4 Mn and 4 Ac, edges with 4 Ba, and corners with 8 Ba and 1 Mn. Through its 9 O, Ba3 shares faces with 4 Ba, 4 Mn and 1 Ac, edges with 2 Ba and 2 Ac, and corners with 8 Ba and 1 Mn. Through its 6 O, Mn1 shares faces with 6 Ba and 2 Ac, and corners with 2 Ba and 4 Mn (Mn–O–Mn 175°). Through its 6 O, Mn2 shares faces with 6 Ba and 2 Ac, and corners with 1 Ba, 4 Mn (Mn–O–Mn 175°) and 1 Ac. Through its 9 O, Ac shares faces with 5 Ba and 4 Mn, edges with 4 Ba, and corners with 4 Ba, 1 Mn and 4 Ac.", "The relaxed crystal is itself among the listed phases, one built by analogy with a form of Sr₃NdMn₂O₈.", "The magnetic order is undecided, since the lowest states are too close to rank with confidence.", "Occupations of the d shells' natural orbitals, out of 1 for each spin, with U = 1.7 eV on Mn: Mn1, majority 1.00 × 2, 0.99, 0.75, 0.55 and minority 0.27, 0.20, 0.11 × 2, 0.09; Mn2, majority 1.00 × 2, 0.99, 0.74, 0.57 and minority 0.25, 0.21, 0.10 × 2, 0.09.", "The electrons with a U may settle in several states, and this is the lowest that a search found in this cell.", "The crystal comes out as a metal with its U, which suits insulators: a U favours moments, and an order of charges or orbitals that would open a gap can be missed."]}, "run_times": {"relaxation_and_ground_state": ["The learned potential PET-OMat, first guess at the structure, which DFT may not use (14 atoms): 8 s on 4 vCPUs (AMD EPYC).", "r²SCAN+U single point, 7 runs (14 atoms, spin-polarised): from 36 s (36 k-points, light settings) to 1.9 min (160 k-points, light settings) on 4 vCPUs (Intel Xeon), summing to 9.7 min.", "r²SCAN+U single point, 14 runs (spin-polarised): from 37 s (14 atoms, 192 k-points, light settings) to 4.2 min (56 atoms, 64 k-points, light settings) on 16 vCPUs, summing to 22 min.", "r²SCAN+U search for the lowest filling of the orbitals, 2 runs (14 atoms, 3×3×3 k-mesh, spin-polarised, light settings): 29 to 56 s each on 4 vCPUs (Intel Xeon).", "r²SCAN+U relaxation, 3 runs (spin-polarised): from 3.7 min (14 atoms, 200 k-points, 7 steps) to 8.9 min (28 atoms, 48 k-points, 10 steps) on 16 vCPUs (Intel Xeon), summing to 19 min.", "r²SCAN+U single point with band energies, 3 runs (14 atoms, 420 k-points, spin-polarised): from 62 s (bands at 186 k-points) to 86 s (bands at 15 k-points) on 16 vCPUs, summing to 3.8 min.", "r²SCAN+U single point with density of states (14 atoms, 90 k-points, 720-point k-mesh for the density of states, spin-polarised): 88 s on 16 vCPUs (Intel Xeon).", "r²SCAN+U+SOC single point with density of states (14 atoms, 90 k-points, 720-point k-mesh for the density of states): 5.6 min on 16 vCPUs (Intel Xeon).", "Together these used 15 vCPU-hours."]}}